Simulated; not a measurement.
{"film": "amorphous HfO₂", "guest": "Mn", "charge": "0", "method": "Plane-wave PAW DFT in our DFT code, at Γ, in fixed periodic cells with one added atom of the guest. Many starts were proposed by a learned potential, and r²SCAN found every structure here, with a cutoff of 330 eV, coarse grids and a held total spin. Energies are single points at those structures, with a free spin and the program's search for lower electronic states, in r²SCAN, r²SCAN+rVV10 and PBEsol at 570 eV, and in HSE06 and DD-PBE0 at 510 eV. (The cutoffs are smooth, and the program's warnings quote their upper ends, 10% higher.) Another method may prefer another site, spin or path than r²SCAN's. DD-PBE0 is PBE0 with 1/ε∞ of exact exchange, here 0.23. A full shell with a wide gap was tested for a magnetic state only in r²SCAN. There is no spin–orbit coupling, and no thermal or zero-point term. A cell's highest filled and lowest empty Kohn–Sham levels are given where they lie at the guest, shifted for its images, which can put them outside the gap.", "cells": "The film is modelled by 6 periodic cells, with no surface, which were chosen from 12 for a low energy and a wide gap. First the learned potential PET-MAD-S 1.6 quenched them from the melt at a median rate of about 70 K/ps, with springs to keep hot anions from pairing. r²SCAN, in an earlier build of our DFT code, then aged each by keeping whichever of over 100 local disturbances lowered it, and r²SCAN+rVV10 relaxed it to zero stress. This record uses 4 of them.", "check_against_measurements": "This film and charge haven't been checked. In the method's main check, which it missed, singly charged ions' barriers in SiO₂ and As₂Se₃ were about a quarter too low. Six looser comparisons were from 56% too low to 31% too high, and four disputed or doubtful measurements were missed by factors of 2 to 9.", "known_errors": "Cells' barriers scatter by a median 21% of their mean. A missed chain leaves a barrier too high, and a missed site too low. Searched twice as hard from another seed, 11 barriers under 2.8 eV moved by a mean of 7% (37% at worst). Higher ones are usually too high: 11 moved by a mean of 12% (39% at worst), mostly downwards. The RPA, at r²SCAN's structures, differed from 113 full shells' barriers by a mean of 4%, and VASP's r²SCAN from 14 barriers by 1%. In cells four times as large, 9 barriers at charge +1 moved by a mean of 1.4%, and 3 other saddles weren't found again. Real films have rarer and deeper traps, and other defects, than a few small cells do.", "film_alone": {"atoms_in_a_cell": {"Hf": 36, "O": 72}, "density_g_per_cm3": 9.71, "r²SCAN_permittivity_at_Γ_as_a_median_of_three_cells": {"static": 19.0, "optical": 4.43}, "gap_at_Γ_eV": {"r²SCAN": 4.46, "r²SCAN+rVV10": 4.43, "PBEsol": 3.91, "HSE06": 5.57, "DD-PBE0": 6.14}}, "definitions": "A cell's barrier is the highest top on the lowest chain of hops found that takes the guest from its lowest site to a site at least 10 Å away, and counts from the lowest site. The search, in r²SCAN, pulled the guest from the low sites in many directions, ran elastic bands between some of them, converged the saddles that mattered, and relaxed to both sides of each. The other methods were run only at the first site and r²SCAN's one or two highest tops, so they can miss their own highest. It's that atom's own barrier, with no field and no other defect. The charge is the whole cell's, and the barrier has no correction for its images. The film's strain energy is that of its atoms as they stand, with the guest taken away, over the untouched film. Its lasting change compares the last site with the first, each emptied and relaxed. Two of the film's atoms count as bonded up to 0.33 Å over their covalent radii's sum, unless both are Si, Ge, B or P and they share two or more N, O or C neighbours. A bond is listed as broken or made only if their distance also changes by over 0.5 Å, and a metal's contacts with metals, Si or Ge aren't listed.", "methods_spread_percent_of_r²SCAN's": 19, "methods_agree_on_the_cells'_order": false, "rates": {"about": "log₁₀ of the rate a second of such a move, from each method's mean barrier, with an assumed prefactor of 10¹³ a second, no field, and the film and the charge unchanged. An error of 0.2 eV is 1.5 powers of ten at 400 °C.", "100 °C": {"r²SCAN": -22.3, "r²SCAN+rVV10": -22.5, "PBEsol": -17.5, "HSE06": -24.1, "DD-PBE0": -24.0, "r²SCAN's_slowest_and_fastest_cells": [-29.9, -11.7]}, "400 °C": {"r²SCAN": -6.5, "r²SCAN+rVV10": -6.7, "PBEsol": -3.9, "HSE06": -7.6, "DD-PBE0": -7.5, "r²SCAN's_slowest_and_fastest_cells": [-10.8, -0.7]}}, "by_cell": {"cell 1": {"search": "7 paths that a learned potential proposed, 424 pulls and 26 bands met 143 sites and 43 converged saddles, in 13,243 force calls, of which the last 3,822 gained little or nothing.", "r²SCAN": {"lowest_site": {"film's_bonds_changed": "none", "neighbours_Å": "O 2.01, O 2.21, O 2.29, O 2.33, O 2.33, O 2.60, Hf 2.67", "guest's_Bader_charge_e": 1.03, "cell's_moment_μB": 3.0, "guest's_Hirshfeld_moment_μB": 3.84, "film's_strain_energy_eV": 1.77, "atoms_within_3.6_Å_of_the_guest_xyz": "O 1.01 -1.59 -0.70; O -2.02 0.42 -0.78; O 1.67 1.38 0.73; O -0.99 -2.09 0.29; O -1.24 0.89 1.76; O -0.32 2.57 -0.28; Hf 1.00 -1.95 1.52; Hf -1.09 1.69 -2.03; Hf 0.25 2.27 1.99; O 0.50 -0.48 3.05; O 0.91 1.68 -2.48; O 2.92 -1.22 0.75; Hf -3.28 0.18 0.96; Hf -2.57 -1.45 -1.84; Hf 1.71 2.88 -0.97; O -1.37 -0.16 -3.29"}, "highest_top": {"distance_from_the_lowest_site_Å": 3.8, "film's_bonds_changed_since_then": {"broken": {"Hf–O": 3}, "made": {"Hf–O": 2}}, "neighbours_Å": "O 1.91, O 2.06, O 2.11, O 2.30, O 2.35, Hf 2.44, O 2.62", "guest's_Bader_charge_e": 1.21, "cell's_moment_μB": 3.0, "guest's_Hirshfeld_moment_μB": 3.87, "film's_strain_energy_eV": 4.3}, "hops": [{"top_eV": 2.74, "neighbours_at_the_top_Å": "O 1.91, O 2.06, O 2.11, O 2.30, O 2.35, Hf 2.44, O 2.62", "next_site_eV": 0.07, "neighbours_there_Å": "O 1.98, O 2.05, O 2.06, O 2.33, O 2.52, O 2.62", "guest_moves_Å": 5.8, "film's_largest_move_Å": 1.0, "lesser_sites_passed": 3}, {"top_eV": 2.65, "neighbours_at_the_top_Å": "O 1.95, O 2.14, O 2.15, O 2.21, O 2.21, Hf 2.66", "next_site_eV": 1.45, "neighbours_there_Å": "O 2.06, O 2.08, O 2.14, O 2.17, O 2.31, Hf 2.59", "guest_moves_Å": 5.0, "film's_largest_move_Å": 1.1, "lesser_sites_passed": 4}, {"top_eV": 2.05, "neighbours_at_the_top_Å": "O 1.89, O 1.91, O 2.23, O 2.25, O 2.52, Hf 2.54", "next_site_eV": 0.55, "neighbours_there_Å": "O 1.94, O 2.05, O 2.20, O 2.25, O 2.33", "guest_moves_Å": 4.2, "film's_largest_move_Å": 1.0, "lesser_sites_passed": 2}, {"top_eV": 1.87, "neighbours_at_the_top_Å": "O 1.93, O 1.93, O 1.98, O 2.20", "next_site_eV": 0.76, "neighbours_there_Å": "O 1.92, O 1.92, O 1.98, O 2.22", "guest_moves_Å": 4.3, "film's_largest_move_Å": 0.4, "lesser_sites_passed": 2}, {"top_eV": 1.87, "neighbours_at_the_top_Å": "O 1.89, O 2.02, O 2.22, Hf 2.57, Hf 2.65, Hf 2.78", "next_site_eV": 1.43, "neighbours_there_Å": "O 2.08, O 2.10, O 2.22, O 2.31, O 2.32, O 2.37, O 2.46, Hf 2.52, Hf 2.72", "guest_moves_Å": 2.5, "film's_largest_move_Å": 0.4, "lesser_sites_passed": 3}, {"top_eV": 2.11, "neighbours_at_the_top_Å": "O 1.93, O 2.01, O 2.11, O 2.52, Hf 2.62", "next_site_eV": 1.75, "neighbours_there_Å": "O 1.93, O 2.02, O 2.16, O 2.19, O 2.32, O 2.51, Hf 2.62, Hf 2.65", "guest_moves_Å": 1.8, "film's_largest_move_Å": 0.3}], "film's_bonds_changed_at_the_end": "none", "lasting_change_in_the_film_eV": 0.0}}, "cell 2": {"search": "10 paths that a learned potential proposed, 194 pulls and 15 bands met 124 sites and 35 converged saddles, in 9,766 force calls, of which the last 4,937 gained little or nothing.", "r²SCAN": {"lowest_site": {"film's_bonds_changed": {"broken": {"Hf–O": 2}, "made": {"Hf–O": 6}}, "neighbours_Å": "O 1.90, O 1.94, O 2.11, O 2.17", "guest's_Bader_charge_e": 0.74, "cell's_moment_μB": 3.0, "guest's_Hirshfeld_moment_μB": 3.28, "highest_filled_level": {"over_the_film's_valence_edge_eV": 2.75, "share_on_the_guest": 0.46}, "film's_strain_energy_eV": 2.34, "atoms_within_3.6_Å_of_the_guest_xyz": "O -1.33 1.36 0.16; O 0.59 -1.85 0.05; O 0.22 0.42 2.06; O 2.13 0.39 0.09; Hf -1.87 0.15 1.99; Hf -1.54 -2.29 0.00; O 1.07 1.19 -2.33; Hf -2.41 0.42 -1.44; Hf 2.53 -1.32 -0.92; Hf 2.14 0.72 2.15; O -3.09 -0.70 0.33; O -1.48 -1.86 2.23; O 1.33 -1.57 -2.58; Hf 2.52 2.12 -1.12"}, "highest_top": {"distance_from_the_lowest_site_Å": 5.4, "film's_bonds_changed_since_then": {"broken": {"Hf–O": 7}, "made": {"Hf–O": 3}}, "neighbours_Å": "O 1.87, O 2.08, O 2.08, O 2.10, Hf 2.44, Hf 2.45", "guest's_Bader_charge_e": 0.68, "cell's_moment_μB": 3.0, "guest's_Hirshfeld_moment_μB": 2.96, "highest_filled_level": {"over_the_film's_valence_edge_eV": 2.81, "share_on_the_guest": 0.53}, "lowest_empty_level": {"over_the_film's_valence_edge_eV": 3.94, "share_on_the_guest": 0.43}, "film's_strain_energy_eV": 1.98}, "hops": [{"top_eV": 1.38, "neighbours_at_the_top_Å": "O 1.89, O 1.95, O 2.07, O 2.18", "next_site_eV": 1.02, "neighbours_there_Å": "O 1.87, O 1.95, O 2.06, O 2.14", "guest_moves_Å": 0.5, "film's_largest_move_Å": 1.9}, {"top_eV": 2.66, "neighbours_at_the_top_Å": "O 1.86, O 1.94, O 2.26, O 2.31, O 2.44, Hf 2.44, Hf 2.46, O 2.53", "next_site_eV": 1.66, "neighbours_there_Å": "O 1.85, O 1.86, O 2.07, O 2.53, Hf 2.55, O 2.60", "guest_moves_Å": 3.7, "film's_largest_move_Å": 1.1, "lesser_sites_passed": 2}, {"top_eV": 3.17, "neighbours_at_the_top_Å": "O 1.87, O 2.08, O 2.08, O 2.10, Hf 2.44, Hf 2.45", "next_site_eV": 1.71, "neighbours_there_Å": "O 2.15, O 2.18, O 2.18, O 2.26, O 2.29, Hf 2.67", "guest_moves_Å": 3.8, "film's_largest_move_Å": 1.5, "lesser_sites_passed": 4}, {"top_eV": 2.53, "neighbours_at_the_top_Å": "O 1.86, O 2.01, O 2.44, Hf 2.54, O 2.57, O 2.63, Hf 2.71", "next_site_eV": 1.87, "neighbours_there_Å": "O 2.02, O 2.08, O 2.08, O 2.33, Hf 2.67", "guest_moves_Å": 2.6, "film's_largest_move_Å": 1.5, "lesser_sites_passed": 3}, {"top_eV": 2.15, "neighbours_at_the_top_Å": "O 2.11, O 2.13, O 2.20, O 2.21, O 2.34, Hf 2.58", "next_site_eV": 1.48, "neighbours_there_Å": "O 1.97, O 2.00, O 2.21, O 2.22, Hf 2.62", "guest_moves_Å": 2.2, "film's_largest_move_Å": 0.9, "lesser_sites_passed": 5}, {"top_eV": 2.14, "neighbours_at_the_top_Å": "O 1.95, O 2.00, O 2.03, O 2.36, O 2.58", "next_site_eV": 1.96, "neighbours_there_Å": "O 2.02, O 2.03, O 2.04, O 2.06, O 2.46, Hf 2.60", "guest_moves_Å": 2.2, "film's_largest_move_Å": 0.7}], "film's_bonds_changed_at_the_end": {"broken": {"Hf–O": 6}, "made": {"Hf–O": 4}}, "lasting_change_in_the_film_eV": 0.06}}, "cell 3": {"search": "5 paths that a learned potential proposed, 185 pulls and 16 bands met 104 sites and 29 converged saddles, in 8,212 force calls, of which the last 4,368 gained little or nothing.", "r²SCAN": {"lowest_site": {"film's_bonds_changed": "none", "neighbours_Å": "O 1.97, O 2.06, O 2.24", "guest's_Bader_charge_e": 0.83, "cell's_moment_μB": 3.0, "guest's_Hirshfeld_moment_μB": 3.75, "film's_strain_energy_eV": 0.95}, "highest_top": {"distance_from_the_lowest_site_Å": 4.3, "film's_bonds_changed_since_then": {"broken": {"Hf–O": 1}, "made": {"Hf–O": 1}}, "neighbours_Å": "O 2.06, O 2.09, O 2.19, O 2.26, Hf 2.58", "guest's_Bader_charge_e": 0.94, "cell's_moment_μB": 3.0, "guest's_Hirshfeld_moment_μB": 3.58, "highest_filled_level": {"over_the_film's_valence_edge_eV": 3.71, "share_on_the_guest": 0.44}, "film's_strain_energy_eV": 1.95}, "hops": [{"top_eV": 2.69, "neighbours_at_the_top_Å": "O 2.06, O 2.09, O 2.19, O 2.26, Hf 2.58", "next_site_eV": 0.93, "neighbours_there_Å": "O 2.04, O 2.09, O 2.15, O 2.36, O 2.62, Hf 2.85", "guest_moves_Å": 5.2, "film's_largest_move_Å": 0.4, "lesser_sites_passed": 2}, {"top_eV": 1.25, "top_is": "the highest point of a pull or a band, as no saddle converged", "neighbours_at_the_top_Å": "O 1.97, O 2.10, O 2.13, O 2.53, O 2.64", "next_site_eV": 0.44, "neighbours_there_Å": "O 1.94, O 2.12, O 2.21, O 2.59", "guest_moves_Å": 1.0, "film's_largest_move_Å": 0.4, "lesser_sites_passed": 1}, {"top_eV": 1.03, "top_is": "the highest point of a pull or a band, as no saddle converged", "neighbours_at_the_top_Å": "O 1.93, O 2.07, O 2.51, Hf 3.02", "next_site_eV": 0.45, "neighbours_there_Å": "O 1.91, O 1.95, O 2.63, Hf 2.94", "guest_moves_Å": 1.2, "film's_largest_move_Å": 0.9}, {"top_eV": 2.6, "neighbours_at_the_top_Å": "O 1.89, O 2.01, O 2.30, O 2.32, Hf 2.74", "next_site_eV": 0.76, "neighbours_there_Å": "O 1.92, O 2.00, O 2.15, O 2.51", "guest_moves_Å": 4.3, "film's_largest_move_Å": 0.9}, {"top_eV": 1.76, "neighbours_at_the_top_Å": "O 2.01, O 2.02, O 2.09, O 2.52, O 2.54, Hf 2.62", "next_site_eV": 1.57, "neighbours_there_Å": "O 1.95, O 2.04, O 2.11, O 2.12", "guest_moves_Å": 2.0, "film's_largest_move_Å": 0.3}], "film's_bonds_changed_at_the_end": "none", "lasting_change_in_the_film_eV": 0.0}}}, "doubts": ["Some of these results are doubtful; see the notes after them."], "notes_on_the_results": {"doubts": ["At the lowest site in cell 1, in r²SCAN, r²SCAN+rVV10, PBEsol, HSE06 and DD-PBE0, an electron lies in the film, away from the guest.", "At the lowest site in cell 1, the state in r²SCAN, r²SCAN+rVV10, PBEsol, HSE06 and DD-PBE0 has a moment of about 3 μB, but the structure was found with 5.", "At the highest top in cell 1, in r²SCAN, r²SCAN+rVV10, PBEsol, HSE06 and DD-PBE0, an electron lies in the film, away from the guest.", "At the highest top in cell 1, the state in r²SCAN, r²SCAN+rVV10, PBEsol, HSE06 and DD-PBE0 has a moment of about 3 μB, but the structure was found with 5.", "At the highest top in cell 1, the program questions the state or energy in r²SCAN, r²SCAN+rVV10 and PBEsol (unconfirmed_state).", "At the lowest site in cell 3, in r²SCAN, HSE06 and DD-PBE0, much of the spin lies in the film, away from the guest.", "At the lowest site in cell 4, in r²SCAN, r²SCAN+rVV10, HSE06 and DD-PBE0, much of the spin lies in the film, away from the guest."]}, "run_times": ["further relaxations at one charge, in r²SCAN at the searches' cutoff, in our DFT code, 4 runs (109 atoms): 157 to 164 s each on one H100.", "a stretch of the search for hops, in r²SCAN at the searches' cutoff, in our DFT code, 8 runs (109 atoms): 894 to 3,348 s each on one H100.", "searches for saddles and their ends with a learned potential, and not DFT, 6 runs (109 atoms): 120 to 434 s each on one shared H100.", "saddles from proposed paths, in r²SCAN at the searches' cutoff, in our DFT code, 3 runs (109 atoms): 261 to 517 s each on one H100.", "bands that could complete a lower chain, in r²SCAN at the searches' cutoff, in our DFT code, 4 runs (109 atoms): 80 to 148 s each on one H100.", "single points in r²SCAN, with the search for lower states, in our DFT code, 14 runs (108 to 109 atoms): 149 to 2,038 s each on 8 vCPUs (AMD EPYC, AMD EPYC 9755, Intel Xeon, Intel Xeon 6975P-C, Intel Xeon Platinum 8488C).", "single points in r²SCAN, then r²SCAN+rVV10, then PBEsol, with the search for lower states, in our DFT code, 10 runs (109 atoms): 275 to 909 s each on 8 vCPUs (AMD EPYC, AMD EPYC 9755, Intel Xeon).", "single points in HSE06, then DD-PBE0, with the search for lower states, in our DFT code, 10 runs (109 atoms): 37 to 54 s each on one H100.", "relaxations of the film with the guest taken out, in r²SCAN at the searches' cutoff, in our DFT code, 5 runs (108 atoms): 191 to 331 s each on 4 vCPUs (AMD EPYC, AMD EPYC 9755)."]}